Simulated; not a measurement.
{"formula": "WMo2Cr", "space_group": "P4/mmm", "property": "plasma frequency and Fermi velocity", "method": {"name": "r²SCAN", "program": "The DFT code and BoltzTraP2 26.3.1", "known_error": "In our tests on 28 metals, its plasma frequencies missed the measured ones by 13% in the median and were mostly too high, most of all in the magnets Fe and FeSn, at 1.7 and 2.6 times the measured."}, "notes": ["BoltzTraP2 interpolated the bands from 5456 irreducible k-points. The sums over the Fermi surface are at 300 K, without spin–orbit coupling. The plasma frequency is Drude's, unscreened. All electrons are taken to have one mean free path λ, which isn't calculated. Correlations that make electrons heavier are left out.", "These are the figures of the magnetic order that is given, and can change much with that order.", "The remaining notes are on the crystal's structure and ground state.", "r²SCAN puts the magnetic metals Cr, Fe and Co too low in energy beside many of their compounds, so one that has been made can seem unstable, most of all where that element is among its competing phases.", "r²SCAN can give a metal moments that are too large, or that the real one lacks, and can choose the wrong order."], "structure": {"cell": {"a": 3.096, "c": 6.171}, "sites": [["W", "1a", 0, 0, 0], ["Mo", "2h", 0.5, 0.5, 0.2581], ["Cr", "1b", 0, 0, 0.5]], "relaxed_in": "r²SCAN", "starting_structure": "a calculated one from the Alexandria database"}, "values": {"plasma_frequency_eV": 5.65, "rms_fermi_velocity_1e5_m_per_s": 6.21, "resistivity_times_mean_free_path_1e-16_ohm_m2": 10.3, "lowest_plasma_frequency_eV": 5.43, "highest_plasma_frequency_eV": 5.76, "resistivity_times_mean_free_path_along_best_axis_1e-16_ohm_m2": 10.1, "resistivity_times_mean_free_path_along_worst_axis_1e-16_ohm_m2": 10.8, "spin_polarisation_of_current_percent": -26}, "ground_state": {"method": "r²SCAN", "program": "dft", "energy_above_hull_meV_per_atom": 128, "magnetic_order": "ferromagnetic"}, "notes_on_the_results": {"notes": ["The plasma frequency is 5.76 eV in the ab plane and 5.43 along c, with a root mean square of 5.65.", "The resistivity times λ is 10.1 × 10⁻¹⁶ Ω m² in the ab plane and 10.8 along c, with a harmonic mean of 10.3.", "The mean plasma frequency is 3.43 eV for the majority spin and 4.49 eV for the minority spin, which add in squares. In these sums the two spins have 0.22 and 0.25 states per eV and atom, with root-mean-square velocities of 5.49 and 6.78 × 10⁵ m/s. With one relaxation time, the current's spin polarisation is 26%, in favour of the minority spin."]}, "run_times": {"this_property": ["r²SCAN single point with band energies, 14 runs (4 atoms, 3,584 k-points, spin-polarised): from 11 s (bands at 312 k-points) to 21 s (bands at 1,092 k-points) on 16 vCPUs (Intel Xeon), summing to 3.7 min.", "BoltzTraP2, band interpolation and Boltzmann transport, 4 runs (4 atoms): from 12 s (11 bands, 126 irreducible k-points) to 53 s (11 bands, 2,024 irreducible k-points) on 4 vCPUs (AMD EPYC), summing to 1.7 min.", "BoltzTraP2, band interpolation and Boltzmann transport (4 atoms, 11 bands, 5,456 irreducible k-points): 2.8 min on 32 vCPUs (Intel Xeon).", "Together these used 2.6 vCPU-hours."]}}